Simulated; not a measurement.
{"series": "A free film of a compound in the phase monoclinic (P2₁/c) with (-101) faces, 8 layers of cations thick, at its crystal's own lattice, with 1 × (HF taken up) on each face of the cell", "what_changes": "the compound", "about": "These values are gathered from the members' own records, and the series may have further members that aren't given here. A pair of members is compared in the methods that have both. The methods disagree on it if two put it in opposite orders, each by more than any stated margin, and it's otherwise too close to tell if one is within that margin. Signs are counted likewise. A percentage is null where the mean size is within the margin. Agreement between methods doesn't show that they're right.", "quantities": [{"quantity": "the mean surface energy of its two faces, against free HF at 0 K, in J/m²", "methods_and_checks": ["Single points, in VASP unless another code is named, on r²SCAN+rVV10 structures that the learned potential PET-MAD searched, at 0 K with static nuclei. One-shot HSE06 is HSE06's energy and levels on r²SCAN+rVV10's orbitals, without self-consistency. It hasn't been checked against measurements. A search with twice the effort, from another seed, found a lower form, by over 0.02 J/m², in 3 of 34 films with an ending or moved ions that keep their phase. The largest gain was 0.09 J/m², or 8% of their mean surface energy. The records give the forms so found, but a film with no such start may have missed as much."], "members": [{"member": "HfO2", "r²SCAN+rVV10": 0.636, "r²SCAN": 0.414, "PBEsol": 0.389, "LDA": 0.511, "one-shot HSE06": 0.317, "HSE06": 0.312}, {"member": "ZrO2", "r²SCAN+rVV10": 0.566, "r²SCAN": 0.361, "PBEsol": 0.347, "LDA": 0.468, "one-shot HSE06": 0.28}, {"member": "Hf0.5Zr0.5O2", "note": "The bare film that its change counts from lies on another cut of the crystal, so that change includes rearranging the film from one cut to the other.", "r²SCAN+rVV10": 0.596, "r²SCAN": 0.383, "PBEsol": 0.364, "LDA": 0.488, "one-shot HSE06": 0.292}], "agreement": {"margin": 0.02, "all methods": {"on_each_member's_sign": {"agree": 3, "disagree": 0}, "on_each_pair's_order": {"agree": 2, "disagree": 0, "too_close_to_tell": 1}}, "r²SCAN against r²SCAN+rVV10": {"on_each_member's_sign": {"agree": 3, "disagree": 0}, "on_each_pair's_order": {"agree": 3, "disagree": 0}, "mean_difference": -0.213, "mean_absolute_difference_as_percent_of_the_mean_size": 35.6, "mean_absolute_difference_in_changes_between_members_as_percent_of_their_mean_size": 24.3}, "PBEsol against r²SCAN+rVV10": {"on_each_member's_sign": {"agree": 3, "disagree": 0}, "on_each_pair's_order": {"agree": 2, "disagree": 0, "too_close_to_tell": 1}, "mean_difference": -0.233, "mean_absolute_difference_as_percent_of_the_mean_size": 38.8, "mean_absolute_difference_in_changes_between_members_as_percent_of_their_mean_size": 40.0}, "LDA against r²SCAN+rVV10": {"on_each_member's_sign": {"agree": 3, "disagree": 0}, "on_each_pair's_order": {"agree": 2, "disagree": 0, "too_close_to_tell": 1}, "mean_difference": -0.11, "mean_absolute_difference_as_percent_of_the_mean_size": 18.4, "mean_absolute_difference_in_changes_between_members_as_percent_of_their_mean_size": 38.6}, "one-shot HSE06 against r²SCAN+rVV10": {"on_each_member's_sign": {"agree": 3, "disagree": 0}, "on_each_pair's_order": {"agree": 2, "disagree": 0, "too_close_to_tell": 1}, "mean_difference": -0.303, "mean_absolute_difference_as_percent_of_the_mean_size": 50.6, "mean_absolute_difference_in_changes_between_members_as_percent_of_their_mean_size": 47.1}}}, {"quantity": "the film's energy over the compound's usual crystal, against free HF at 0 K, in meV per cation", "methods_and_checks": ["Single points, in VASP unless another code is named, on r²SCAN+rVV10 structures that the learned potential PET-MAD searched, at 0 K with static nuclei. One-shot HSE06 is HSE06's energy and levels on r²SCAN+rVV10's orbitals, without self-consistency. It hasn't been checked against measurements. A search with twice the effort, from another seed, found a lower form, by over 0.02 J/m², in 3 of 34 films with an ending or moved ions that keep their phase. The largest gain was 0.09 J/m², or 8% of their mean surface energy. The records give the forms so found, but a film with no such start may have missed as much."], "members": [{"member": "HfO2", "r²SCAN+rVV10": 172.1, "r²SCAN": 111.9, "PBEsol": 105.3, "LDA": 138.4, "one-shot HSE06": 85.7, "HSE06": 84.3}, {"member": "ZrO2", "r²SCAN+rVV10": 156.1, "r²SCAN": 99.7, "PBEsol": 95.7, "LDA": 129.2, "one-shot HSE06": 77.3}, {"member": "Hf0.5Zr0.5O2", "note": "The bare film that its change counts from lies on another cut of the crystal, so that change includes rearranging the film from one cut to the other.", "r²SCAN+rVV10": 162.9, "r²SCAN": 104.6, "PBEsol": 99.6, "LDA": 133.4, "one-shot HSE06": 79.8}], "agreement": {"margin": 3.0, "all methods": {"on_each_member's_sign": {"agree": 3, "disagree": 0}, "on_each_pair's_order": {"agree": 2, "disagree": 0, "too_close_to_tell": 1}}, "r²SCAN against r²SCAN+rVV10": {"on_each_member's_sign": {"agree": 3, "disagree": 0}, "on_each_pair's_order": {"agree": 3, "disagree": 0}, "mean_difference": -58.3, "mean_absolute_difference_as_percent_of_the_mean_size": 35.6, "mean_absolute_difference_in_changes_between_members_as_percent_of_their_mean_size": 23.7}, "PBEsol against r²SCAN+rVV10": {"on_each_member's_sign": {"agree": 3, "disagree": 0}, "on_each_pair's_order": {"agree": 3, "disagree": 0}, "mean_difference": -63.5, "mean_absolute_difference_as_percent_of_the_mean_size": 38.8, "mean_absolute_difference_in_changes_between_members_as_percent_of_their_mean_size": 40.0}, "LDA against r²SCAN+rVV10": {"on_each_member's_sign": {"agree": 3, "disagree": 0}, "on_each_pair's_order": {"agree": 3, "disagree": 0}, "mean_difference": -30.0, "mean_absolute_difference_as_percent_of_the_mean_size": 18.3, "mean_absolute_difference_in_changes_between_members_as_percent_of_their_mean_size": 42.5}, "one-shot HSE06 against r²SCAN+rVV10": {"on_each_member's_sign": {"agree": 3, "disagree": 0}, "on_each_pair's_order": {"agree": 2, "disagree": 0, "too_close_to_tell": 1}, "mean_difference": -82.8, "mean_absolute_difference_as_percent_of_the_mean_size": 50.6, "mean_absolute_difference_in_changes_between_members_as_percent_of_their_mean_size": 47.5}}}, {"quantity": "the film's gap, in eV", "methods_and_checks": ["Single points, in VASP unless another code is named, on r²SCAN+rVV10 structures that the learned potential PET-MAD searched, at 0 K with static nuclei. One-shot HSE06 is HSE06's energy and levels on r²SCAN+rVV10's orbitals, without self-consistency. The crystals' ionisation energies in HSE06, one-shot or self-consistent, against 9 from photoemission on oxides and GaN: 7% off on average (our mark is 10%), and 3 are too large in size; the changes between them are 71% off (mark 50%), and 24 of 27 go the right way. This missed our marks. A search with twice the effort, from another seed, found a lower form, by over 0.02 J/m², in 3 of 34 films with an ending or moved ions that keep their phase. The largest gain was 0.09 J/m², or 8% of their mean surface energy. The records give the forms so found, but a film with no such start may have missed as much. With hydrogen on the faces, the levels depend on which of several nearly tied arrangements is lowest. In 33 of our first 94 watered films with several forms, those within 0.1 eV of each other differed by over 0.5 eV in the vacuum's step, and by up to 1.9 eV, or 30% of an ionisation energy. One-shot gaps are wider than self-consistent ones by 10% in TiO2, 32% in CeO2, and within 5% of them in our other compounds that had both."], "members": [{"member": "HfO2", "r²SCAN+rVV10": 4.7, "one-shot HSE06": 5.9, "HSE06": 5.81}, {"member": "ZrO2", "r²SCAN+rVV10": 4.28, "one-shot HSE06": 5.45}, {"member": "Hf0.5Zr0.5O2", "note": "The bare film that its change counts from lies on another cut of the crystal, so that change includes rearranging the film from one cut to the other.", "r²SCAN+rVV10": 4.38, "one-shot HSE06": 5.57}], "agreement": {"margin": 0.05, "all methods": {"on_each_member's_sign": {"agree": 3, "disagree": 0}, "on_each_pair's_order": {"agree": 3, "disagree": 0}}, "one-shot HSE06 against r²SCAN+rVV10": {"on_each_member's_sign": {"agree": 3, "disagree": 0}, "on_each_pair's_order": {"agree": 3, "disagree": 0}, "mean_difference": 1.19, "mean_absolute_difference_as_percent_of_the_mean_size": 26.6, "mean_absolute_difference_in_changes_between_members_as_percent_of_their_mean_size": 7.1}}}, {"quantity": "the crystal's ionisation energy through the film's faces, as their mean, in eV", "methods_and_checks": ["Single points, in VASP unless another code is named, on r²SCAN+rVV10 structures that the learned potential PET-MAD searched, at 0 K with static nuclei. One-shot HSE06 is HSE06's energy and levels on r²SCAN+rVV10's orbitals, without self-consistency. The crystals' ionisation energies in HSE06, one-shot or self-consistent, against 9 from photoemission on oxides and GaN: 7% off on average (our mark is 10%), and 3 are too large in size; the changes between them are 71% off (mark 50%), and 24 of 27 go the right way. This missed our marks. A search with twice the effort, from another seed, found a lower form, by over 0.02 J/m², in 3 of 34 films with an ending or moved ions that keep their phase. The largest gain was 0.09 J/m², or 8% of their mean surface energy. The records give the forms so found, but a film with no such start may have missed as much. With hydrogen on the faces, the levels depend on which of several nearly tied arrangements is lowest. In 33 of our first 94 watered films with several forms, those within 0.1 eV of each other differed by over 0.5 eV in the vacuum's step, and by up to 1.9 eV, or 30% of an ionisation energy. One-shot gaps are wider than self-consistent ones by 10% in TiO2, 32% in CeO2, and within 5% of them in our other compounds that had both."], "members": [{"member": "HfO2", "r²SCAN+rVV10": 7.67, "one-shot HSE06": 8.41, "HSE06": 8.46}, {"member": "ZrO2", "r²SCAN+rVV10": 7.62, "one-shot HSE06": 8.35}, {"member": "Hf0.5Zr0.5O2", "note": "The bare film that its change counts from lies on another cut of the crystal, so that change includes rearranging the film from one cut to the other.", "r²SCAN+rVV10": 7.65, "one-shot HSE06": 8.39}], "agreement": {"margin": 0.05, "all methods": {"on_each_member's_sign": {"agree": 3, "disagree": 0}, "on_each_pair's_order": {"agree": 0, "disagree": 0, "too_close_to_tell": 3}}, "one-shot HSE06 against r²SCAN+rVV10": {"on_each_member's_sign": {"agree": 3, "disagree": 0}, "on_each_pair's_order": {"agree": 0, "disagree": 0, "too_close_to_tell": 3}, "mean_difference": 0.737, "mean_absolute_difference_as_percent_of_the_mean_size": 9.6, "mean_absolute_difference_in_changes_between_members_as_percent_of_their_mean_size": null}}}, {"quantity": "the energy of the change from the bare film, against free HF at 0 K, in eV for each (HF taken up)", "methods_and_checks": ["Single points, in VASP unless another code is named, on r²SCAN+rVV10 structures that the learned potential PET-MAD searched, at 0 K with static nuclei. One-shot HSE06 is HSE06's energy and levels on r²SCAN+rVV10's orbitals, without self-consistency. It hasn't been checked against measurements. A search with twice the effort, from another seed, found a lower form, by over 0.02 J/m², in 3 of 34 films with an ending or moved ions that keep their phase. The largest gain was 0.09 J/m², or 8% of their mean surface energy. The records give the forms so found, but a film with no such start may have missed as much."], "members": [{"member": "HfO2", "r²SCAN+rVV10": -2.63, "r²SCAN": -2.602, "PBEsol": -2.396, "LDA": -2.603, "one-shot HSE06": -2.503, "HSE06": -2.502}, {"member": "ZrO2", "r²SCAN+rVV10": -2.404, "r²SCAN": -2.438, "PBEsol": -2.197, "LDA": -2.316, "one-shot HSE06": -2.401}, {"member": "Hf0.5Zr0.5O2", "note": "The bare film that its change counts from lies on another cut of the crystal, so that change includes rearranging the film from one cut to the other.", "r²SCAN+rVV10": -2.472, "r²SCAN": -2.504, "PBEsol": -2.271, "LDA": -2.384, "one-shot HSE06": -2.454}], "agreement": {"margin": 0.03, "all methods": {"on_each_member's_sign": {"agree": 3, "disagree": 0}, "on_each_pair's_order": {"agree": 3, "disagree": 0}}, "r²SCAN against r²SCAN+rVV10": {"on_each_member's_sign": {"agree": 3, "disagree": 0}, "on_each_pair's_order": {"agree": 3, "disagree": 0}, "mean_difference": -0.0127, "mean_absolute_difference_as_percent_of_the_mean_size": 1.3, "mean_absolute_difference_in_changes_between_members_as_percent_of_their_mean_size": 27.4}, "PBEsol against r²SCAN+rVV10": {"on_each_member's_sign": {"agree": 3, "disagree": 0}, "on_each_pair's_order": {"agree": 3, "disagree": 0}, "mean_difference": 0.214, "mean_absolute_difference_as_percent_of_the_mean_size": 8.6, "mean_absolute_difference_in_changes_between_members_as_percent_of_their_mean_size": 14.6}, "LDA against r²SCAN+rVV10": {"on_each_member's_sign": {"agree": 3, "disagree": 0}, "on_each_pair's_order": {"agree": 3, "disagree": 0}, "mean_difference": 0.0677, "mean_absolute_difference_as_percent_of_the_mean_size": 2.7, "mean_absolute_difference_in_changes_between_members_as_percent_of_their_mean_size": 27.0}, "one-shot HSE06 against r²SCAN+rVV10": {"on_each_member's_sign": {"agree": 3, "disagree": 0}, "on_each_pair's_order": {"agree": 3, "disagree": 0}, "mean_difference": 0.0493, "mean_absolute_difference_as_percent_of_the_mean_size": 2.0, "mean_absolute_difference_in_changes_between_members_as_percent_of_their_mean_size": 54.9}}}, {"quantity": "the mean surface stress, in N/m", "methods_and_checks": ["Single points, in VASP unless another code is named, on r²SCAN+rVV10 structures that the learned potential PET-MAD searched, at 0 K with static nuclei. One-shot HSE06 is HSE06's energy and levels on r²SCAN+rVV10's orbitals, without self-consistency. It hasn't been checked against measurements. A search with twice the effort, from another seed, found a lower form, by over 0.02 J/m², in 3 of 34 films with an ending or moved ions that keep their phase. The largest gain was 0.09 J/m², or 8% of their mean surface energy. The records give the forms so found, but a film with no such start may have missed as much."], "members": [{"member": "HfO2", "r²SCAN+rVV10": 1.4}, {"member": "ZrO2", "r²SCAN+rVV10": 1.36}, {"member": "Hf0.5Zr0.5O2", "note": "The bare film that its change counts from lies on another cut of the crystal, so that change includes rearranging the film from one cut to the other.", "r²SCAN+rVV10": 1.41}]}]}